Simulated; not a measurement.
{"formula": "MgTiRh", "space_group": "P4/nmm", "property": "electric field gradients and quadrupole couplings", "method": {"name": "r²SCAN", "program": "dft", "known_error": "In our tests on 74 crystals, 83 quadrupole couplings of various elements lay typically 10% from the measured ones, and within 25% four times in five, though small ones can be far off."}, "notes": ["The gradients are for atoms at rest. Vzz is the tensor's principal value of largest size. A coupling is the size of eQVzz/h, for the isotope's tabulated quadrupole moment Q (Stone, IAEA, INDC(NDS)-0833, 2021)."], "caution": "Some of these results are doubtful; see the notes after them.", "values": {"sites": {"Mg": {"Vzz_1e21_V_per_m2": 0.46, "asymmetry": 0.0, "isotope": "25Mg", "quadrupole_coupling_size_MHz": 2.19, "highest_NQR_line_MHz": 0.657}, "Ti": {"Vzz_1e21_V_per_m2": 2.06, "asymmetry": 0.0, "Vzz_axis": "along c", "isotope": "49Ti", "quadrupole_coupling_size_MHz": 12.3, "highest_NQR_line_MHz": 2.64}, "Rh": {"Vzz_1e21_V_per_m2": -4.98, "asymmetry": 0.0}}}, "structure": {"origin_choice": 2, "cell": {"a": 3.098, "c": 10.151}, "sites": [["Mg", "2c", 0.25, 0.25, 0.1096], ["Ti", "2c", 0.25, 0.25, 0.4112], ["Rh", "2c", 0.25, 0.25, 0.7247]], "relaxed_in": "r²SCAN", "starting_structure": "a calculated one from the Open Quantum Materials Database"}, "ground_state": {"method": "r²SCAN", "program": "dft", "energy_above_hull_meV_per_atom": 0, "magnetic_order": "none"}, "notes_on_the_results": {"notes": ["At Mg and Rh, a coarser mesh of k-points may change the gradient by up to a quarter, or by 0.04 × 10²¹ V/m² where it is small."]}, "run_times": {"this_property": ["r²SCAN single point with electric field gradients (6 atoms, 4,000 k-points): 18 s on 16 vCPUs (Intel Xeon).", "r²SCAN single point with electric field gradients (6 atoms, 1,936 k-points): 19 s on 4 vCPUs (AMD EPYC).", "Together these used 6.1 vCPU-minutes."]}}